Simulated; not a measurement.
{"formula": "InSiS3", "space_group": "C2/m", "property": "point defect", "of": {"defect": "interstitial H"}, "method": {"name": "r²SCAN+rVV10 supercell at one k-point, searched from several starting structures in PBEsol, corrected for its size, and set against HSE06's band edges", "program": "VASP 6.6.1, with our DFT code for the band edges and the permittivity, and pydefect 0.10.1 for the correction", "known_error": "Hydrogen's levels were 0.07 eV from measured ones on average in eight semiconductors; formation energies were 0.5 eV off for Schottky and Frenkel pairs, nearly all in halides, and a like calculation of neutral oxygen vacancies was 0.8 eV off."}, "notes": ["Charges from +1 to −1 were calculated, in a supercell of 50 atoms whose images lie 10.3 Å apart. There, at one mean-value k-point, away from Γ, VASP relaxed 14 defect structures with PBEsol, and then, with r²SCAN+rVV10, the best at each charge that the defect held. A relaxation stops, often at its first step in the second functional, once it is predicted to gain under 4 meV more in the first or 8 meV in the second, and that gain is counted. One that runs out of steps may have up to 50 meV left. The size correction (after Kumagai and Oba) uses a static permittivity of 7.3 to 14.6 by axis.", "H₂ is taken as no richer than at 1000 K and 1 bar, and all else is at 0 K. Steam and hydrogen's other gaseous compounds are counted only as solids at 0 K, so in a crystal that hydrogen reduces easily the true formation energy is higher.", "Only its likeliest places were calculated, so a lower one may have been missed. Only the nearest neighbours are listed, so longer bonds may be left out.", "The remaining notes are on the crystal's structure and ground state.", "The gap in r²SCAN+rVV10 is typically 20 to 30% too narrow, by our tests."], "caution": "Some of these results are doubtful; see the notes after them.", "values": {"host_band_gap_eV": 2.29, "stable_charges": [1, -1], "further_charges_may_be_stable": true, "transition_levels": [{"charges": "+1/-1", "above_valence_band_eV": 1.44, "below_conduction_band_eV": 0.85}], "formation_energy_with_fermi_level_at_valence_band_top_eV": {"+1": 0.09, "-1": 2.97}, "formation_energy_with_fermi_level_in_mid_gap_eV": 1.24, "growth_for_these_energies": {"favours_the_defect": "most", "chemical_potentials_from_elements_at_0_K_eV": {"H": -0.71}, "in_equilibrium_with": ["H₂ gas at 1000 K and 1 bar"]}}, "structure": {"cell": {"a": 11.987, "b": 3.532, "c": 10.344, "beta": 91.49}, "sites": [["In", "4i", 0.0937, 0, 0.082], ["Si", "4i", 0.3942, 0, 0.2956], ["S", "4i", 0.1464, 0, 0.5897], ["S", "4i", 0.3091, 0, 0.1141], ["S", "4i", 0.4303, 0, 0.7359]], "relaxed_in": "r²SCAN+rVV10", "starting_structure": "a calculated one from the Alexandria database"}, "ground_state": {"method": "r²SCAN+rVV10", "program": "our DFT code", "energy_above_hull_meV_per_atom": 61, "magnetic_order": "none"}, "notes_on_the_results": {"notes": ["Aligned by the mean electrostatic potential, HSE06's valence-band top lies 0.25 eV below r²SCAN+rVV10's, and its conduction-band bottom 0.20 eV above r²SCAN+rVV10's, whose gap is 1.84 eV with the supercell's settings. Unless it is said below, a deep level stays put while those edges move, so its depth changes by that edge's shift.", "The level (+1/−1) is where those two charges cross, but the charge 0 may be stable between them, since the search for a trapped electron found only one that has at most a quarter of its orbital on any one atom, and whose depth this method can't give. The charge of −1 may not be stable at all, since the state at a charge of 0 may lie lower.", "At a charge of +1, it has 1 S at 1.44 Å. At a charge of −1, it has 1 Si at 1.49 Å.", "These further numbers aren't settled. A state at a charge of 0 isn't counted, since a carrier might trap itself more deeply. If it is counted, then by r²SCAN+rVV10's own states, at +1, 0 and −1, the metastable (+1/0) lies 0.37 eV below the conduction-band bottom. At a charge of 0 the search for a trapped electron found one that is bound by 0.45 eV, but only 14% of it lies on its leading atom. The distortion that traps the electron costs 0.62 eV, so that its light would peak at 1.21 eV.", "The remaining notes are on the crystal's structure and ground state.", "The crystal lies 61 meV per atom above another structure of this formula, one built by analogy with a form of InSiTe₃, in space group P-31m."]}, "run_times": {"this_property": ["Our DFT code, r²SCAN single point, 2 runs (10 atoms): 8 s (60 k-points) and 14 s (192 k-points) on 4 vCPUs (AMD EPYC).", "Our DFT code, r²SCAN single point with band energies (10 atoms, 60 k-points, bands at 105 k-points): 8 s on 16 vCPUs (AMD EPYC).", "Our DFT code, r²SCAN single point with band energies, 2 runs (10 atoms, 60 k-points): 9 s (bands at 44 k-points) and 11 s (bands at 33 k-points) on 4 vCPUs (AMD EPYC).", "Our DFT code, HSE06 single point with band energies (10 atoms, 60 k-points, bands at 6 k-points): 86 s on 16 vCPUs (AMD EPYC).", "Our DFT code, r²SCAN single point with band energies (10 atoms, 96 k-points, bands at 4 k-points): 14 s on 4 vCPUs (Intel Xeon).", "Our DFT code, r²SCAN DFPT Γ-point phonons, permittivity and Born charges with their ground state (10 atoms, 80 k-points, further k-points of its own for the field's response): 22 s on 16 vCPUs (AMD EPYC).", "pydefect, finite-size charge corrections, 27 runs: 2 to 4 s each on 4 vCPUs, summing to 66 s.", "Its runs, timed or not, include those on the perfect crystal, and any on an element, but not those behind its hull of competing phases."]}}